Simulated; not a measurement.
{"formula": "BaCuScTeSe2", "space_group": "Cmcm", "property": "relaxed structure and formation energy", "method": {"name": "r²SCAN+rVV10", "program": "dft", "known_error": "On compounds with a large volume per atom in our tests, it missed measured formation enthalpies by 0.06 eV per atom and volumes by 1.7% on average. Its competing phases and elements may have used any of our builds. Put on one zero, their energies agreed within 0.13 meV per atom in nine of ten, but about one magnetic run in fifty ended in another state."}, "notes": ["A learned potential took the relaxation's first steps, and DFT finished it. No distortion of lower symmetry was looked for, except any that an order of spins or orbitals brings, so the crystal may be unstable against one.", "The values with spin–orbit coupling rest on a further run, with no atom moved. All the others leave it out.", "The hull is built from a list of measured and predicted phases of these elements, in the same method. Most of those were relaxed by a learned potential and then loosely by DFT, which in a few left the potential's cell as it was.", "In our tests the cohesive energies of 22 transition metals missed by 0.4 eV per atom on average, and a compound carries its elements' errors in proportion.", "Our list of phases has no other structure of this formula, so none was compared.", "r²SCAN+rVV10 puts Cu's and Ag's filled d levels too high, so such a compound's gap is typically 0.6 to 1.1 eV too narrow, and can close."], "caution": "Some of these results are doubtful; see the notes after them.", "values": {"formation_energy_eV_per_atom": -1.583, "energy_above_hull_meV_per_atom": 40, "cohesive_energy_eV_per_atom": 4.66, "band_gap_eV": 0.58, "gap_is_direct": false, "least_direct_gap_eV": 0.73, "density_g_per_cm3": 5.64, "volume_Å3_per_atom": 26.08, "magnetic_order": "none", "formation_energy_with_spin_orbit_eV_per_atom": -1.579, "band_gap_with_spin_orbit_eV": 0.48, "least_direct_gap_with_spin_orbit_eV": 0.63, "dimensions_of_bonding": 3, "is_polar": false, "nearest_neighbours_Å": {"Cu–Se": 2.43, "Cu–Te": 2.59, "Sc–Se": 2.78, "Ba–Se": 3.29}, "neighbours": {"Ba": "6 Se (4 at 3.29 and 2 at 3.88 Å), 2 Te at 3.41 Å and 2 Cu at 3.51 Å [1 more Te at 4.42 Å]", "Cu": "2 Se at 2.43 Å and 2 Te at 2.59 Å [CuSe₂Te₂ tetrahedron, angles 105 to 115°]", "Sc": "4 Se at 2.78 Å and 2 Te at 2.89 Å [ScSe₄Te₂ octahedron, angles 84 to 96°]", "Te": "2 Cu at 2.59 Å (105° apart), 2 Sc at 2.89 Å and 2 Ba at 3.41 Å", "Se": "1 Cu at 2.43 Å, 2 Sc at 2.78 Å and 3 Ba (2 at 3.29 and 1 at 3.88 Å)"}, "shortest_distances_of_other_pairs_Å": {"Cu–Sc": 3.4}, "lowest_mixture_of_other_formulas": [{"formula": "BaCuScSe3", "space_group": "Cmcm", "share_of_atoms": 0.667, "formation_energy_eV_per_atom": -1.75, "structure_is_from": "OQMD"}, {"formula": "BaCuScTe3", "space_group": "Cmcm", "share_of_atoms": 0.333, "formation_energy_eV_per_atom": -1.368, "structure_is_from": "OQMD"}], "energy_above_that_mixture_meV_per_atom": 40}, "structure": {"cell": {"a": 4.112, "b": 14.274, "c": 10.663}, "sites": [["Ba", "4c", 0, 0.2315, 0.25], ["Cu", "4c", 0, 0.5319, 0.25], ["Sc", "4a", 0, 0, 0], ["Te", "4c", 0, 0.9221, 0.25], ["Se", "8f", 0, 0.3766, 0.5576]], "relaxed_in": "r²SCAN+rVV10", "before_relaxation": {"source": "a calculated one from the Open Quantum Materials Database", "space_group": "Cmcm", "cell": {"a": 4.113, "b": 14.568, "c": 10.689}, "sites": [["Ba", "4c", 0, 0.2308, 0.25], ["Cu", "4c", 0, 0.5329, 0.25], ["Sc", "4a", 0, 0, 0], ["Te", "4c", 0, 0.9221, 0.25], ["Se", "8f", 0, 0.3773, 0.5563]]}}, "notes_on_the_results": {"notes": ["With a gap as narrow as this crystal's, r²SCAN+rVV10 can put the wrong valley lowest, as it does in Ge.", "In a separate calculation of its elastic constants at 0 K, a strain lowered the structure's energy, so it came out mechanically unstable. These values are for it undistorted.", "Through its 2 Te and 6 Se, Ba shares faces with 2 Ba, edges with 4 Ba, 3 Cu and 6 Sc, and corners with 4 Cu and 4 Sc. Through its 2 Te and 2 Se, Cu shares edges with 3 Ba and 4 Sc, and corners with 4 Ba and 2 Cu (Cu–Te–Cu 105°). Through its 2 Te and 4 Se, Sc shares edges with 6 Ba, 4 Cu and 2 Sc, and corners with 4 Ba and 2 Sc (Sc–Te–Sc 135°).", "The formation energy is relative to bcc Ba, fcc Cu, hcp Sc (ferromagnetic in r²SCAN+rVV10, unlike the real metal; the moments lower that metal by about 40 meV per Sc atom), trigonal Te and trigonal Se.", "No moments survive from a start with parallel spins.", "The band gap is indirect, from Γ to the zone-boundary point k = (0, 1, 0). The least direct gap lies at the zone-boundary point k = (0, 1, 0). Here k is in the reciprocal axes of the conventional cell."]}, "run_times": {"relaxation_and_ground_state": ["The learned potential PET-MAD, first guess at the structure, which DFT may not use (12 atoms): 11 s on 4 vCPUs (Intel Xeon).", "r²SCAN+rVV10 single point, 3 runs (12 atoms): from 18 s (48 k-points) to 31 s (144 k-points) on 4 vCPUs (AMD EPYC), summing to 71 s.", "r²SCAN+rVV10 single point (12 atoms, 192 k-points): 10 s on 16 vCPUs (AMD EPYC).", "r²SCAN+rVV10 relaxation (12 atoms, 81 k-points, 5 steps): 19 s on 16 vCPUs (Intel Xeon).", "r²SCAN+rVV10 single point with band energies (12 atoms, 96 k-points, bands at 99 k-points): 24 s on 16 vCPUs (AMD EPYC).", "r²SCAN+rVV10 single point with band energies (12 atoms, 96 k-points, bands at 8 k-points): 31 s on 4 vCPUs (AMD EPYC).", "r²SCAN+rVV10+SOC single point with band energies (12 atoms, 48 k-points, bands at 11 k-points): 19 s on 16 vCPUs (AMD EPYC).", "Together these used 27 vCPU-minutes."]}}